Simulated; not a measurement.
{"formula": "ZnAl2S4", "space_group": "Fd-3m", "property": "point defect", "of": {"defect": "Li on Zn's site"}, "method": {"name": "HSE06 supercell at one k-point, with the atoms held where r²SCAN left them after a search in PBEsol, and corrected for its size", "program": "VASP 6.6.1, with our DFT code for the band gap and the permittivities, and pydefect 0.10.1 for the correction", "known_error": "Only two deep acceptors' levels were checked, which were 0.06 and 0.13 eV deeper than measured."}, "notes": ["Charges from +1 to −1 were calculated, in a supercell of 56 atoms whose images lie 10.0 Å apart. There, at one mean-value k-point, away from Γ, VASP relaxed seven defect structures with PBEsol, and then, with r²SCAN, the best at each charge that the defect held. A relaxation stops, often at its first step in the second functional, once it is predicted to gain under 4 meV more in the first or 8 meV in the second, and that gain is counted. One that runs out of steps may have up to 50 meV left. The size correction (after Kumagai and Oba) uses a static permittivity of 10.6.", "This Li has no valence electron left to give once the defect's charge is −1, so at +1 the further holes are on the host's atoms, some of which may have formed a new bond. Only the nearest neighbours are listed, so longer bonds may be left out.", "The remaining notes are on the crystal's structure and ground state.", "The gap in r²SCAN is typically 20 to 30% too narrow, by our tests."], "caution": "Some of these results are doubtful; see the notes after them.", "structure": {"origin_choice": 2, "cell": {"a": 10.017}, "sites": [["Zn", "8a", 0.125, 0.125, 0.125], ["Al", "16d", 0.5, 0.5, 0.5], ["S", "32e", 0.2593, 0.2593, 0.2593]], "relaxed_in": "r²SCAN", "starting_structure": "a measured one from the Crystallography Open Database"}, "values": {"host_band_gap_eV": 3.43, "stable_charges": [1, -1], "transition_levels": [{"charges": "+1/-1", "above_valence_band_eV": 0.5, "below_conduction_band_eV": 2.93}]}, "ground_state": {"method": "r²SCAN", "program": "our DFT code", "energy_above_hull_meV_per_atom": 0, "magnetic_order": "none"}, "notes_on_the_results": {"notes": ["VASP then ran HSE06 on two of the defect's structures and on the perfect cell, with the atoms held. Those are the states that were stable in r²SCAN or might become so, and the hybrid hasn't tested any other charge. The valence-band top is the perfect cell's highest level, moved by r²SCAN's step from its k-point to the true top, and the gap of 3.4 eV is HSE06's by our DFT code.", "As the Fermi level rises through the gap, the defect's charge goes from +1 to −1. (+1/−1) lies 0.50 eV above the valence-band top and 2.93 eV below the conduction-band bottom. It takes more than one electron at once (negative U), and there the charge 0 lies 0.43 eV higher by a hydrogen-like estimate.", "Counting from the valence-band top, the study from r²SCAN's energies, in the same gap, has (+1/−1) at 0.47 eV.", "At a charge of −1, it has 4 S at 2.36 Å, where Zn had 4 S at 2.33 Å. At a charge of +1, it has 4 S at 2.29 to 2.41 Å, where Zn had 4 S at 2.33 Å, and 2 S atoms have moved 0.7 to 0.8 Å off their sites.", "HSE06 often makes so wide a gap too narrow, by a few tenths of an eV or, in the widest, by over 2 eV, so levels may lie further from one edge or both than is given, and one just inside the true gap may be missed."]}, "run_times": {"this_property": ["Our DFT code, r²SCAN single point (14 atoms, 4×4×4 k-mesh): 5 s on 4 vCPUs (Intel Xeon).", "Our DFT code, HSE06 single point with band energies (14 atoms, 4×4×4 k-mesh, bands at 1 k-point): 45 s on 16 vCPUs (Intel Xeon).", "Our DFT code, r²SCAN single point with band energies (14 atoms, 4×4×4 k-mesh, bands at 4 k-points): 5 s on 4 vCPUs (Intel Xeon).", "Our DFT code, r²SCAN DFPT Γ-point phonons, permittivity and Born charges with their ground state (14 atoms, 4×4×4 k-mesh, further k-points of its own for the field's response): 23 s on 16 vCPUs (Intel Xeon).", "pydefect, finite-size charge corrections, 8 runs: 2 to 3 s each on 4 vCPUs, summing to 17 s.", "Its runs, timed or not, include those on the perfect crystal, and the semilocal search for the defect's structures."]}}